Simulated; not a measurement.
{"formula": "CaS", "space_group": "Fm-3m", "property": "electronic permittivity and Born charges", "method": {"name": "HSE06 perturbation theory, with the ions held, on the structure from r²SCAN", "program": "dft", "known_error": "In our tests of HSE06 on 19 crystals without moments, the electronic permittivity was typically 2% from the measured one, and at worst 35% too low."}, "notes": ["The indices and the reflectance, at normal incidence, hold well below the gap and above the vibrations, and the polarisability is by Clausius and Mossotti's relation.", "The structure's stability wasn't tested in HSE06.", "The remaining notes are on the crystal's structure and ground state.", "The gap in r²SCAN is typically 20 to 30% too narrow, by our tests."], "values": {"electronic_permittivity": 4.44, "refractive_index": 2.11, "principal_refractive_indices": [2.108, 2.108, 2.108], "birefringence": 0.0, "reflectance_below_the_gap": 0.127, "electronic_polarisability_Å3_per_formula_unit": 5.89, "electronic_permittivity_tensor": [[4.44, 0, 0], [0, 4.44, 0], [0, 0, 4.44]], "born_charges_e": [{"site": "Ca", "mean": 2.31}, {"site": "S", "mean": -2.31}]}, "structure": {"cell": {"a": 5.696}, "sites": [["Ca", "4a", 0, 0, 0], ["S", "4b", 0.5, 0.5, 0.5]], "relaxed_in": "r²SCAN", "starting_structure": "a measured one from the Crystallography Open Database"}, "ground_state": {"method": "r²SCAN", "program": "dft", "energy_above_hull_meV_per_atom": 0, "magnetic_order": "none"}, "run_times": {"this_property": ["HSE06 single point (2 atoms, 4×4×4 k-mesh): 8 s on 16 vCPUs (Intel Xeon).", "HSE06 DFPT permittivity and Born charges with their ground state (2 atoms, 4×4×4 k-mesh, 4×4×4 k-mesh for the field's response in a reduced basis, 3×3×3 k-mesh for the exact exchange in that response): 29 s on 16 vCPUs (Intel Xeon).", "Together these used 9.9 vCPU-minutes."]}}